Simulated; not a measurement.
{"formula": "K2CaNpF8", "space_group": "I-4m2", "property": "magnetic ground state among collinear orders", "method": {"name": "r²SCAN+U (U = 1 eV on Np)", "program": "dft", "known_error": "Our tests don't give its error for the magnetic order of a compound of Np or Pu, and it can choose the wrong order, or give one to a crystal that really has none."}, "notes": ["The moments are spins alone, and a site's is that within a sphere whose radius is about 0.4 of its atom's shortest bond.", "The values with spin–orbit coupling rest on a further run, with no atom moved and the spins started along c. All the others leave it out. A small change in an actinide's spin doesn't show that the coupling matters little.", "The moments on neptunium are the spins alone, without the orbital moment, which opposes the spin and is usually as large or larger. The real moments on neptunium, and their order, may be quite different, or they may vanish.", "With spin–orbit coupling a gap in r²SCAN+U is usually too narrow, so it needn't be nearer the real one than the gap without."], "caution": "Some of these results are doubtful; see the notes after them.", "values": {"magnetic_order": "ferromagnetic", "kind_of_order_is_decided_in_this_method": false, "net_moment_μB_per_formula_unit": 3.0, "magnetisation_T": 0.19, "site_moments_μB": {"Np": 2.65}, "with_spin_orbit": {"sizes_of_spin_moments_μB": {"Np": 2.53}, "net_spin_moment_μB_per_formula_unit": 2.88}, "without_it_on_the_same_k_points": {"sizes_of_spin_moments_μB": {"Np": 2.65}, "net_spin_moment_μB_per_formula_unit": 3.0}, "list_of_orders": [{"order": "spins opposed in none of the Np–Np pairs at 5.83 Å and all at 6.87 Å", "energy_meV_per_magnetic_atom": -0.2}, {"order": "parallel spins", "energy_meV_per_magnetic_atom": 0}, {"order": "spins opposed in half of the Np–Np pairs at 5.83 Å and half at 6.87 Å", "energy_meV_per_magnetic_atom": 0.0}, {"order": "spins opposed in all of the Np–Np pairs at 5.83 Å and half at 6.87 Å", "energy_meV_per_magnetic_atom": 0.1}]}, "structure": {"cell": {"a": 5.834, "c": 10.975}, "sites": [["K", "2a", 0, 0, 0], ["K", "2c", 0, 0.5, 0.25], ["Ca", "2b", 0, 0, 0.5], ["Np", "2d", 0, 0.5, 0.75], ["F", "16j", 0.2115, 0.261, 0.6288]], "relaxed_in": "r²SCAN+U (U = 1 eV on Np)", "starting_structure": "a calculated one from the Alexandria database"}, "ground_state": {"method": "r²SCAN+U", "program": "dft", "energy_above_hull_meV_per_atom": 28}, "notes_on_the_results": {"notes": ["By their coarse meshes of k-points, the list's energies can be several meV off.", "The lowest orders that were compared lie within 1 meV per magnetic atom of each other, so in this method the crystal would order only below about 10 K, if at all, unless other pairs of spins couple more strongly.", "The magnetic order is undecided, since the lowest states are too close to rank with confidence. One of them has opposed spins and no net moment, and the values are for another.", "This is the lowest state found from five collinear starts. The list's distances and energies, per Np, are from rougher runs with fewer k-points, on the structure relaxed from parallel spins. With the full k-points, and relaxed only where that promised a gain, the best other state lies within 0.1 meV per Np of it. The list leaves out the state without moments, which lies at +3152.", "The electrons with a U may settle in several states, and this is the lowest that a search found in this cell."]}}